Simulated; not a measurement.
{"formula": "SrTiIr2Al", "space_group": "I-4m2", "property": "orbital make-up of the electronic states", "method": {"name": "r²SCAN, with Löwdin's projections of the states", "program": "our DFT code", "known_error": "In our tests on 61 crystals, our DFT code and VASP agreed within 0.05 eV on a centre and 1 point on a share nine times in ten, but another choice of orbitals often changes a share by 10 to 60% of itself, and typically moves a centre by 0.1 eV, or by 0.3 for an early metal's d and 0.7 for a metal's p."}, "notes": ["Our DFT code projects the states on free atoms' orbitals, made orthogonal by Löwdin's method, and our own script averages over energy, so counts and shares are approximate.", "A shell's centre is the mean energy of the middle 80% of its filled states, over all its element's atoms, and its marks are the means around their 10% and 90% points. Its count includes its share of the bonds, so a formally empty shell has one too.", "Energies are from the Fermi level, and states are counted down to −12 eV, or −17 for Ti 3d and Al 3p. A shell may have gaps between its marks, so its centre is a mean and needn't be a level. Weight in a distant band can pull a mark far out, and the centre too.", "Densities of states are of both spins, and are converged to about 5%, except beside narrow peaks and in dips. Those at the Fermi level are averaged over about 0.1 eV, so beside a steep edge they take in its tail.", "The rest of the states lies in shells that aren't named, such as most elements' outer s, or in no orbital, as between the atoms. Most metals' empty p shells aren't projected on, so their neighbours' counts and shares take in part of that weight.", "The empty d shell of Sr is projected on for the shares, and not for the counts.", "The d shell of Sr is wide enough to take in part of the neighbours' states, so its weight at the Fermi level can be too high.", "These states are calculated without spin–orbit coupling, which would split Ir 5d."], "values": {"filled_shells": {"Ti 3d": {"electrons_per_atom": 2.8, "centre_eV": -2.37, "lower_mark_eV": -4.3, "upper_mark_eV": -0.3}, "Ir 5d": {"electrons_per_atom": 8.3, "centre_eV": -2.97, "lower_mark_eV": -4.2, "upper_mark_eV": -1.7}, "Al 3p": {"electrons_per_atom": 2.2, "centre_eV": -3.51, "lower_mark_eV": -5.3, "upper_mark_eV": -1.0}}, "states_at_the_fermi_level_per_eV_per_atom": 0.49, "mean_states_per_eV_per_atom_in_ranges_from_the_fermi_level": {"−1.5 to 0 eV": 0.42, "−0.3 to 0 eV": 0.54, "0 to 0.3 eV": 0.49, "0 to 1.5 eV": 0.71}, "shares_at_the_fermi_level_percent": {"Ti 3d": 33, "Ir 5d": 20, "Sr 4d": 13, "Al 3p": 10, "the rest": 24}, "states_at_the_fermi_level_per_eV_per_atom_of_its_element": {"Sr 4d": 0.33, "Ti 3d": 0.81, "Ir 5d": 0.24, "Al 3p": 0.26}}, "structure": {"cell": {"a": 4.184, "c": 11.112}, "sites": [["Sr", "2a", 0, 0, 0], ["Ti", "2c", 0, 0.5, 0.25], ["Ir", "4e", 0, 0, 0.381], ["Al", "2d", 0, 0.5, 0.75]], "relaxed_in": "r²SCAN", "starting_structure": "a calculated one from the Alexandria database"}, "ground_state": {"method": "r²SCAN", "program": "our DFT code", "energy_above_hull_meV_per_atom": 85, "magnetic_order": "none"}, "notes_on_the_results": {"notes": ["Within 1.5 eV of the Fermi level the density of states, per eV and atom and averaged over about 0.1 eV, is highest (1.28) at +0.60 eV. It stays above half of that from +0.28 to +0.78 eV. Within 1.5 eV of the Fermi level it is lowest (0.30) at −0.45 eV."]}, "run_times": {"this_property": ["Our DFT code, r²SCAN single point with density of states, 2 runs (5 atoms, 9×9×9 k-mesh, 17×17×17 k-mesh for the density of states): 64 to 65 s each on 4 vCPUs (AMD EPYC).", "Of these, the runs added for the analysis of the shells (methods run: r²SCAN) used 4.3 vCPU-minutes.", "Of these, the runs added for the analysis of the Fermi level (methods run: r²SCAN) used 4.3 vCPU-minutes.", "A calculation may also rest on runs that weren't added for it."]}}